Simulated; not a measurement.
{"formula": "GdVO2(SeO3)2", "space_group": "P2_1/m", "property": "electric field gradients and quadrupole couplings", "method": {"name": "r²SCAN", "program": "dft", "known_error": "In our tests on 74 crystals, none a known magnet or with a U, 83 quadrupole couplings lay typically 10% from the measured ones, but small ones can be far off, and in four salts with nearly degenerate d orbitals Fe's Mössbauer splittings were mostly 1.6 to 3 times too large."}, "notes": ["The gradients are for atoms at rest. Vzz is the tensor's principal value of largest size. A coupling is the size of eQVzz/h, for the isotope's tabulated quadrupole moment Q (Stone, IAEA, INDC(NDS)-0833, 2021). A site's number counts its element's sites in the structure's order.", "Spin–orbit coupling is left out, which can move the gradients at and beside Gd. In our tests it moved some heavy elements' by next to nothing, and Bi's in Bi₂Se₃ by over half.", "The gradient at Gd1 and Gd2 is less sure than the known error says: in our tests on three metals, Gd's was 0.4 to 1.6 times the measured one.", "The gradients are those of the magnetic state, whose order, uneven filling of the orbitals or slight distortion can give a site a gradient or an asymmetry that the structure's symmetry forbids. Where it makes a site's atoms differ, the largest is given. An NQR line leaves out the hyperfine field of that order, which would split it.", "The remaining notes are on the crystal's structure and ground state.", "The gap in r²SCAN is typically 20 to 30% too narrow, by our tests.", "r²SCAN can choose the wrong magnetic order, or give one to a crystal that really has none."], "caution": "The crystal's structure or ground state is in some doubt; see the notes after the results.", "structure": {"cell": {"a": 6.742, "b": 6.965, "c": 13.589, "beta": 90.87}, "sites": [["Gd", "2e", 0.0782, 0.25, 0.0671], ["Gd", "2e", 0.6291, 0.25, 0.8624], ["V", "4f", 0.3785, 0.0089, 0.6182], ["Se", "2e", 0.0347, 0.25, 0.3485], ["Se", "2e", 0.1108, 0.25, 0.8393], ["Se", "2e", 0.55, 0.25, 0.1338], ["Se", "2e", 0.795, 0.25, 0.5929], ["O", "2e", 0.3087, 0.25, 0.5776], ["O", "2e", 0.3078, 0.25, 0.9178], ["O", "2e", 0.5761, 0.25, 0.3853], ["O", "2e", 0.7118, 0.25, 0.0384], ["O", "2e", 0.7955, 0.25, 0.7159], ["O", "2e", 0.9835, 0.25, 0.2281], ["O", "4f", 0.0245, 0.577, 0.1003], ["O", "4f", 0.0988, 0.5543, 0.6106], ["O", "4f", 0.3587, 0.5552, 0.4338], ["O", "4f", 0.3825, 0.0743, 0.1029], ["O", "4f", 0.4202, 0.0576, 0.733]], "relaxed_in": "r²SCAN", "starting_structure": "a measured one from the Crystallography Open Database"}, "values": {"sites": {"Gd1": {"Vzz_1e21_V_per_m2": 5.6, "asymmetry": 0.18, "isotope": "155Gd", "quadrupole_coupling_size_MHz": 172, "highest_NQR_line_MHz": 86.4}, "Gd2": {"Vzz_1e21_V_per_m2": 14.8, "asymmetry": 0.41, "isotope": "155Gd", "quadrupole_coupling_size_MHz": 453, "highest_NQR_line_MHz": 233}, "V": {"Vzz_1e21_V_per_m2": -7.51, "asymmetry": 0.27, "Vzz_axis": "at 81° to its shortest bond (to O)", "isotope": "51V", "quadrupole_coupling_size_MHz": 9.44, "highest_NQR_line_MHz": 2.01}, "Se1": {"Vzz_1e21_V_per_m2": -36.6, "asymmetry": 0.22}, "Se2": {"Vzz_1e21_V_per_m2": -36.0, "asymmetry": 0.07}, "Se3": {"Vzz_1e21_V_per_m2": -36.1, "asymmetry": 0.07}, "Se4": {"Vzz_1e21_V_per_m2": -37.8, "asymmetry": 0.16}, "O1": {"Vzz_1e21_V_per_m2": -5.2, "asymmetry": 0.26, "isotope": "17O", "quadrupole_coupling_size_MHz": 3.22, "highest_NQR_line_MHz": 0.953}, "O2": {"Vzz_1e21_V_per_m2": 12.6, "asymmetry": 0.14, "isotope": "17O", "quadrupole_coupling_size_MHz": 7.78, "highest_NQR_line_MHz": 2.32}, "O3": {"Vzz_1e21_V_per_m2": -4.61, "asymmetry": 0.32, "isotope": "17O", "quadrupole_coupling_size_MHz": 2.85, "highest_NQR_line_MHz": 0.84}, "O4": {"Vzz_1e21_V_per_m2": 12.8, "asymmetry": 0.07, "isotope": "17O", "quadrupole_coupling_size_MHz": 7.94, "highest_NQR_line_MHz": 2.38}, "O5": {"Vzz_1e21_V_per_m2": 14.2, "asymmetry": 0.08, "isotope": "17O", "quadrupole_coupling_size_MHz": 8.78, "highest_NQR_line_MHz": 2.63}, "O6": {"Vzz_1e21_V_per_m2": 13.5, "asymmetry": 0.01, "isotope": "17O", "quadrupole_coupling_size_MHz": 8.37, "highest_NQR_line_MHz": 2.51}, "O7": {"Vzz_1e21_V_per_m2": 13.6, "asymmetry": 0.11, "isotope": "17O", "quadrupole_coupling_size_MHz": 8.4, "highest_NQR_line_MHz": 2.52}, "O8": {"Vzz_1e21_V_per_m2": 13.6, "asymmetry": 0.26, "isotope": "17O", "quadrupole_coupling_size_MHz": 8.39, "highest_NQR_line_MHz": 2.48}, "O9": {"Vzz_1e21_V_per_m2": 13.3, "asymmetry": 0.28, "isotope": "17O", "quadrupole_coupling_size_MHz": 8.23, "highest_NQR_line_MHz": 2.43}, "O10": {"Vzz_1e21_V_per_m2": 13.4, "asymmetry": 0.2, "isotope": "17O", "quadrupole_coupling_size_MHz": 8.28, "highest_NQR_line_MHz": 2.46}, "O11": {"Vzz_1e21_V_per_m2": -2.85, "asymmetry": 0.75, "isotope": "17O", "quadrupole_coupling_size_MHz": 1.76, "highest_NQR_line_MHz": 0.486}}}, "ground_state": {"method": "r²SCAN", "program": "dft", "energy_above_hull_meV_per_atom": 0, "magnetic_order": "ferromagnetic", "kind_of_order_is_decided_in_this_method": false}, "notes_on_the_results": {"notes": ["By Löwdin's projections, V's d orbitals hold 3.19 electrons, and dxy + dx²−y² − (dxz + dyz)/2 − dz² is −0.01, with z along the axis of Vzz. These counts move charge from anions to cations, so they compare only between sites with like neighbours, and to about 0.03 electron. A positive imbalance makes Vzz more positive, but uneven p orbitals, which aren't counted, often outweigh it.", "The remaining notes are on the crystal's structure and ground state.", "The magnetic order is undecided, since the lowest states are too close to rank with confidence."]}, "run_times": {"this_property": ["r²SCAN single point with electric field gradients (48 atoms, 64 k-points, spin-polarised): 3.1 min on 16 vCPUs (Intel Xeon).", "r²SCAN single point (48 atoms, 64 k-points, spin-polarised): 4.3 min on 16 vCPUs (Intel Xeon).", "Together these used 2.0 vCPU-hours."]}}